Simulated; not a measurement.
{"formula": "Li2MnCrF6", "space_group": "P1", "property": "magnetic ground state among collinear orders", "method": {"name": "r²SCAN+U (U = 1.7 eV on Mn and 1 eV on Cr)", "program": "dft", "known_error": "On oxides and halides with a U in our tests, it told rightly whether a magnet has a net moment or is an antiferromagnet in 158 of 184, missed measured ordered moments by 0.3 μB on average, and gave an order to 10 of 11 that really have none. Its competing phases and elements may have used any of our builds. Put on one zero, their energies agreed within 0.13 meV per atom in nine of ten, but about one magnetic run in fifty ended in another state."}, "notes": ["The moments are spins alone, and a site's is that within a sphere whose radius is about 0.4 of its atom's shortest bond.", "In our tests on five chlorides and bromides, the gap in r²SCAN with a U was up to 1.5 eV too narrow. We have tested no fluoride, whose gap may be several eV too narrow."], "caution": "Some of these results are doubtful; see the notes after them.", "values": {"magnetic_order": "ferrimagnetic", "kind_of_order_is_decided_in_this_method": true, "net_moment_μB_per_formula_unit": 1.0, "magnetisation_T": 0.1, "site_moments_μB": {"Mn": 4.23, "Cr": -3.1}, "list_of_orders": [{"order": "the ground state's order (spins opposed in all of the Cr–Mn pairs at 3.71 Å, all at 3.74 Å, all at 3.76 Å and all at 4.05 Å)", "energy_meV_per_magnetic_atom": -5.9}, {"order": "spins opposed in all of the Cr–Mn pairs at 3.71 Å, none at 3.74 Å, all at 3.76 Å and all at 4.05 Å", "energy_meV_per_magnetic_atom": -4.9}, {"order": "spins opposed in none of the Cr–Mn pairs at 3.71 Å, all at 3.74 Å, none at 3.76 Å and all at 4.05 Å", "energy_meV_per_magnetic_atom": -4.5}, {"order": "spins opposed in none of the Cr–Mn pairs at 3.71 Å, none at 3.74 Å, none at 3.76 Å and all at 4.05 Å", "energy_meV_per_magnetic_atom": -3.5}, {"order": "parallel spins", "energy_meV_per_magnetic_atom": 0}]}, "structure": {"cell": {"a": 5.127, "b": 5.226, "c": 5.447, "alpha": 64.71, "beta": 90.06, "gamma": 62.09}, "sites": [["Li", "1a", 0, 0, 0], ["Li", "1a", 0.475, 0.9854, 0.5018], ["Mn", "1a", 0.2628, 0.4443, 0.8558], ["Cr", "1a", 0.7625, 0.4381, 0.3553], ["F", "1a", 0.0071, 0.6012, 0.13], ["F", "1a", 0.1959, 0.9168, 0.7029], ["F", "1a", 0.3254, 0.9895, 0.1698], ["F", "1a", 0.5383, 0.2595, 0.6125], ["F", "1a", 0.6849, 0.2564, 0.1285], ["F", "1a", 0.8474, 0.5747, 0.6251]], "relaxed_in": "r²SCAN+U (U = 1.7 eV on Mn and 1 eV on Cr)", "starting_structure": "a calculated one from the Alexandria database"}, "ground_state": {"method": "r²SCAN+U", "program": "dft", "energy_above_hull_meV_per_atom": 54}, "notes_on_the_results": {"notes": ["By their coarse meshes of k-points, the list's energies can be several meV off.", "The lowest calculated mixture of competing phases rests on the fitted energy of Cr, with which that metal's compounds are usually off by 0.1 eV for each of its atoms, and seldom by over 0.3. Alloys and other metal-rich compounds of Cr are left out in r²SCAN+U, and one of them might lower the mixture.", "Spins are opposed in all of the Cr–Mn pairs at 3.71 Å and in all at 3.74 Å.", "This is the lowest state found from 16 collinear starts. The list's distances and energies, per Mn or Cr atom, are from rougher runs with fewer k-points, on the structure relaxed from parallel spins. With the full k-points, and relaxed only where that promised a gain, this state lies 5.9 meV per Mn or Cr atom below parallel spins. Relaxing this order promised next to no gain, so its structure is the one to which the parallel start relaxed. The list leaves out further states, from −3.4 up.", "The electrons with a U may settle in several states, and this is the lowest that a search found in this cell."]}}